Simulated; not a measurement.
{"formula": "C17H11N5O2", "space_group": "P-1", "property": "refractive index and optical absorption", "method": {"name": "r²SCAN+rVV10 by independent particles, moved to HSE06's gap, without excitons, local fields, phonons or spin–orbit coupling", "program": "dft", "known_error": "In our tests on three crystals of molecules or rare-gas atoms the refractive index was 6 to 9% too high, partly because their relaxed cells are denser than the measured ones."}, "notes": ["Local fields, which are strong in a molecule or a molecular ion, would lower the index most along its bonds, and can halve the birefringence, though they hardly changed a carbonate's.", "The onsets rest on HSE06's gap, which is too narrow in such crystals, and leave out excitons, which lower a real edge and so take back much of that error, or reverse it. In our two tests, that gap lay 0.3 and 0.4 eV above the measured edge of absorption.", "Coordinates of k are in the reciprocal axes of the conventional cell."], "caution": "The crystal's structure or ground state is in some doubt; see the notes after the results.", "structure": {"cell": {"a": 6.81, "b": 7.52, "c": 14.383, "alpha": 74.25, "beta": 82.62, "gamma": 69.39}, "sites": [["C", "2i", 0.1407, 0.4425, 0.1858], ["C", "2i", 0.1632, 0.7287, 0.056], ["C", "2i", 0.1686, 0.2448, 0.2158], ["C", "2i", 0.1879, 0.5246, 0.0894], ["C", "2i", 0.2403, 0.5532, 0.4712], ["C", "2i", 0.2436, 0.1259, 0.15], ["C", "2i", 0.2431, 0.5361, 0.5701], ["C", "2i", 0.2599, 0.4041, 0.0233], ["C", "2i", 0.2724, 0.3922, 0.4343], ["C", "2i", 0.2744, 0.3545, 0.6333], ["C", "2i", 0.2867, 0.2041, 0.0541], ["C", "2i", 0.2963, 0.213, 0.4983], ["C", "2i", 0.2955, 0.1904, 0.5986], ["C", "2i", 0.2952, 0.9492, 0.7573], ["C", "2i", 0.2996, 0.5009, 0.9267], ["C", "2i", 0.3142, 0.9986, 0.66], ["C", "2i", 0.313, 0.7529, 0.8091], ["H", "2i", 0.0839, 0.5369, 0.2355], ["H", "2i", 0.1073, 0.8222, 0.1062], ["H", "2i", 0.1346, 0.1783, 0.2903], ["H", "2i", 0.2224, 0.663, 0.5967], ["H", "2i", 0.2687, 0.9705, 0.176], ["H", "2i", 0.2802, 0.4091, 0.3571], ["H", "2i", 0.2637, 0.0552, 0.8003], ["H", "2i", 0.2844, 0.3409, 0.7096], ["H", "2i", 0.3132, 0.0872, 0.4712], ["H", "2i", 0.339, 0.1137, 0.0026], ["H", "2i", 0.3408, 0.8847, 0.6223], ["O", "2i", 0.1758, 0.886, 0.4364], ["O", "2i", 0.1993, 0.7535, 0.3173], ["N", "2i", 0.2004, 0.8176, 0.968], ["N", "2i", 0.2037, 0.743, 0.404], ["N", "2i", 0.2675, 0.6985, 0.9062], ["N", "2i", 0.3628, 0.438, 0.8468], ["N", "2i", 0.3709, 0.5949, 0.7741]], "relaxed_in": "r²SCAN+rVV10", "starting_structure": "a measured one from the Crystallography Open Database"}, "values": {"refractive_index_at_long_wavelengths": 2.11, "electronic_permittivity": 4.44, "refractive_index_at_589_nm": 2.56, "refractive_index_at_589_nm_by_polarisation": {"at 10° from a": 1.59, "at 36° from c": 2.09, "at 50° from b": 3.57}, "birefringence_at_long_wavelengths": 1.083, "birefringence_at_589_nm": 1.985, "abbe_number": null, "onset_of_direct_absorption_at_1_per_μm_eV": 2.3, "onset_above_band_gap_eV": 0.05, "onset_of_direct_absorption_at_10_per_μm_eV": 2.45, "direct_absorption_at_589_nm_per_μm": 0, "efficiency_of_an_ideal_solar_cell_0.5_μm_thick_by_direct_absorption_percent": 15.2}, "ground_state": {"method": "r²SCAN+rVV10", "program": "dft", "energy_above_hull_meV_per_atom": 351, "magnetic_order": "none"}, "notes_on_the_results": {"notes": ["Every transition is moved up by 0.60 eV, which makes the least direct gap 2.28 eV, as in HSE06. The band gap in HSE06 is 2.24 eV, and without phonons nothing is absorbed between the two.", "The transition across r²SCAN+rVV10's least direct gap, at the zone-boundary point k = (0.5, 0, 0), is forbidden or nearly so: its Kane energy 2|p|²/m is under 0.01 eV. The first transition at that point whose mean Kane energy is 1 eV or more lies 0.35 eV higher.", "Some polarisation reaches 1 per μm at 2.28 eV, and each has done so by 3.09 eV. But they don't all reach it at once until 3.30 eV.", "Up to 9 eV, the mean ε₂, smoothed by 0.1 eV, has 5 peaks, of which the lowest in energy and the most prominent are 11 at 2.6 eV, 3.6 at 4.4 eV, 3.6 at 5.0 eV and 1.9 at 7.9 eV.", "The mean index rises by 1.2872 from 656 to 486 nm, for an Abbe number of 1.2, which doesn't count, since the crystal absorbs at or near those wavelengths.", "Sunlight (AM1.5G) offers 9.9 mA/cm² above the band gap of 2.24 eV, of which a film 500 nm thick on a mirror, with no reflection at its front, absorbs 8.5. With only the radiative loss of a perfect absorber with that gap, a film's efficiency would be 15.2%.", "The remaining notes are on the crystal's structure and ground state.", "In our tests on crystals of molecules, so narrow a gap in r²SCAN+rVV10 was typically 25 to 40% narrower than HSE06's, which may itself be too narrow."]}, "run_times": {"this_property": ["HSE06 single point with band energies (70 atoms, 18 k-points, bands at 7 k-points): 65 s on 32 vCPUs (Intel Xeon).", "r²SCAN+rVV10 single point with independent-particle optics (70 atoms, 32 k-points, 16-point k-mesh for the optics, 280 bands, k·p interpolation between the k-points): 91 s on 16 vCPUs (Intel Xeon).", "r²SCAN+rVV10 single point with independent-particle optics (70 atoms, 32 k-points, 1 k-point for the optics, 90 empty bands): 58 s on 16 vCPUs (Intel Xeon).", "Together these used 74 vCPU-minutes."]}}